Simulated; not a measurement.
{"formula": "Hf2Rh3Pt3", "space_group": "Pmmm", "property": "optical response and colour of a metal", "method": {"name": "r²SCAN", "program": "dft", "known_error": "In our tests on 21 metals, its reflectance near 633 nm missed the measured one by 4 percentage points in the median, but by 19 to 28 in copper, TiN and AuAl₂, and in an earlier test by 38 in VN."}, "notes": ["The spectrum is that of independent particles, without local fields or spin–orbit coupling. The free electrons' damping isn't calculated, but taken as 0.1 eV. The transitions between bands are smeared by 0.1 eV, and their lifetimes, which would smooth peaks and dips, are left out.", "A reflectance is a flat surface's at normal incidence, and the colour is that of its mirror reflection in daylight. They and ε are means over polarisations. The film is free-standing and has that mean ε, and the sunlight is AM1.5G. The sphere is far smaller than the wavelength, and a value for a range is a mean over photon energy. The dip is the lowest clear local minimum from 390 to 750 nm, and its place is only rough.", "The lowest plasmon is taken as the first energy at which ε₁ rises through zero with an ε₂ under 2, or under 5 if that zero is sharp. The strongest peak of energy loss can lie far higher. Over 8 eV ε₁ often grazes zero, so the plasmon can be many eV wide, and another zero could have counted. Its energy hasn't been tested against measurement."], "structure": {"cell": {"a": 3.956, "b": 4.001, "c": 7.82}, "sites": [["Hf", "2q", 0, 0, 0.2452], ["Rh", "1b", 0.5, 0, 0], ["Rh", "1d", 0.5, 0, 0.5], ["Rh", "1e", 0, 0.5, 0], ["Pt", "1g", 0, 0.5, 0.5], ["Pt", "2t", 0.5, 0.5, 0.2484]], "relaxed_in": "r²SCAN", "starting_structure": "a calculated one from the Alexandria database"}, "values": {"unscreened_plasma_energy_of_free_electrons_eV": 4.9, "least_unscreened_plasma_energy_over_polarisations_eV": 4.49, "polarisation_of_plasmon_and_onset": "along b", "lowest_plasmon_eV": 9.79, "interband_onset_eV": null, "reflectance_percent": {"450 nm": 57, "550 nm": 47, "633 nm": 48, "650 nm": 48}, "permittivity_at_633_nm": {"ε1": 9.4, "ε2": 19}, "dip_in_reflectance": {"wavelength_nm": 560, "reflectance_percent": 46}, "interband_ε2": {"0.5 eV": 23, "0.75 eV": 34, "1 eV": 26, "1.25 eV": 24, "1.5 eV": 22, "2 eV": 19, "3 eV": 27, "5 eV": 11}, "colour_CIELAB": {"L*": 75, "a*": 3, "b*": -8, "C*": 9}, "sunlight_absorbed_by_an_opaque_piece_percent": 45, "daylight_through_a_10_nm_film_percent": 22, "width_of_hyperbolic_range_eV": 0.0, "absorption_of_a_small_sphere_in_water_um2_per_um3": {"400 to 700 nm": 7.8, "700 to 1350 nm": 5.3}, "mean_interband_ε2_from_800_to_2500_nm": 26}, "ground_state": {"method": "r²SCAN", "program": "dft", "energy_above_hull_meV_per_atom": 0, "magnetic_order": "none"}, "notes_on_the_results": {"notes": ["The free electrons' plasma energy is 4.90 eV (5.0 along a, 5.2 along b and 4.5 along c). The plasmon is given for light polarised along b, where the crystal conducts best. That polarisation's ε₁ first rises through zero at 1.24 eV, but with an ε₂ of 23 that is too damped to count as a plasmon. The lowest zero that is sharp, or has little loss, is the plasmon at 9.79 eV.", "Up to 8 eV, the mean ε₂ of the transitions between bands has local peaks of 34 at 0.8 eV and 31 at 2.7 eV. For light polarised along b, the ε₂ of the transitions between bands is already over 1 at 0.3 eV, the lowest energy that is looked at, so no onset is given. A clear window, in which it stays under 1 just above the plasmon, is looked for only where the plasmon lies under 5 eV.", "At 633 nm, depending on the polarisation, it reflects 49% along a, 47% along b and 48% along c, a contrast of 3 points by the unrounded values.", "Between 0.5 and 5 eV, a small sphere of it in water absorbs with its most prominent peak at 2.08 eV, where its cross-section for each volume is 7.7 μm² per μm³ and ε is 10 + 17i for the polarisation that absorbs most. By 5 eV that cross-section has risen further, to 43. The sphere's plasmon needs ε₁ near −3.5 and a small ε₂.", "From 2.80 eV to 3.22 eV, ε₁ is negative for one polarisation and positive for another, and that is the widest of several such stretches. But to count as hyperbolic it has to be larger in size than ε₂ in both, and no such range is 0.05 eV wide. Within that stretch it comes nearest at 3.00 eV, where ε is 4.5 + 27i along a, −3.4 + 23i along b and 12 + 31i along c."]}, "run_times": {"this_property": ["r²SCAN single point with independent-particle optics (8 atoms, 486 k-points, 158 bands, k·p interpolation between the k-points): 3.4 min on 4 vCPUs (AMD EPYC)."]}}